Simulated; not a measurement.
{"formula": "BaV8O21", "space_group": "P-1", "property": "point defect", "of": {"defect": "Cl on O's site", "site": ["O", "2i", 0.0319, 0.8154, 0.4455]}, "method": {"name": "DD-RSH-CAM supercell at one k-point, with the atoms held where r²SCAN left them after a search in PBEsol, and corrected for its size", "program": "VASP 6.6.1, with our DFT code for the band gap and the permittivities, and pydefect 0.10.1 for the correction", "known_error": "Seventeen donors' levels were 0.19 eV from measured ones on average, but the six deeper than 0.1 eV were 0.4 off and the worst 1.7."}, "notes": ["But for a few atoms, the crystal's cell is nearly 2 copies of a smaller one. The smaller cell's bands and phonon branches are folded into this one's zone, so a gap may be direct, or a state or mode lie at Γ, only by that folding.", "Only the nearest neighbours are listed, so longer bonds may be left out.", "The remaining notes are on the crystal's structure and ground state.", "The gap in r²SCAN is typically 20 to 30% too narrow, by our tests."], "caution": "Some of these results are doubtful; see the notes after them.", "values": {"host_band_gap_eV": 3.68, "stable_charges": null, "transition_levels": [{"charges": "+1/0", "above_valence_band_eV": null, "below_conduction_band_eV": null}]}, "structure": {"cell": {"a": 7.108, "b": 7.745, "c": 14.863, "alpha": 89.04, "beta": 89.86, "gamma": 76.87}, "sites": [["Ba", "2i", 0.2364, 0.053, 0.689], ["V", "2i", 0.0445, 0.8197, 0.9249], ["V", "2i", 0.083, 0.6637, 0.5214], ["V", "2i", 0.0712, 0.6195, 0.7293], ["V", "2i", 0.1568, 0.3772, 0.9275], ["V", "2i", 0.3426, 0.625, 0.0725], ["V", "2i", 0.4306, 0.3813, 0.269], ["V", "2i", 0.4117, 0.3397, 0.4762], ["V", "2i", 0.4553, 0.1803, 0.0753], ["O", "1a", 0, 0, 0], ["O", "1d", 0.5, 0, 0], ["O", "2i", 0.0249, 0.9098, 0.8264], ["O", "2i", 0.0319, 0.8154, 0.4455], ["O", "2i", 0.0639, 0.7698, 0.6242], ["O", "2i", 0.0959, 0.6111, 0.0335], ["O", "2i", 0.1071, 0.5716, 0.8587], ["O", "2i", 0.1423, 0.4236, 0.4667], ["O", "2i", 0.1325, 0.4251, 0.6878], ["O", "2i", 0.1727, 0.3335, 0.2611], ["O", "2i", 0.1913, 0.2344, 0.0492], ["O", "2i", 0.1931, 0.2236, 0.8555], ["O", "2i", 0.303, 0.7777, 0.1427], ["O", "2i", 0.3086, 0.765, 0.9514], ["O", "2i", 0.321, 0.6861, 0.7428], ["O", "2i", 0.3526, 0.5862, 0.523], ["O", "2i", 0.3907, 0.5706, 0.3123], ["O", "2i", 0.3927, 0.4274, 0.1408], ["O", "2i", 0.4026, 0.3872, 0.9652], ["O", "2i", 0.4324, 0.191, 0.5536], ["O", "2i", 0.4489, 0.2289, 0.3752], ["O", "2i", 0.4837, 0.0892, 0.1734]], "relaxed_in": "r²SCAN", "starting_structure": "a calculated one from the Materials Project"}, "ground_state": {"method": "r²SCAN", "program": "our DFT code", "energy_above_hull_meV_per_atom": 9, "magnetic_order": "none"}, "notes_on_the_results": {"notes": ["Charges from +1 to −1 were calculated, in a supercell of 120 atoms whose images lie 9.2 Å apart. There, at one mean-value k-point, away from Γ, VASP relaxed twelve defect structures with PBEsol, and then, with r²SCAN, the best at each charge that the defect held. A relaxation stops, often at its first step in the second functional, once it is predicted to gain under 4 meV more in the first or 8 meV in the second, and that gain is counted. One that runs out of steps may have up to 50 meV left. The size correction (after Kumagai and Oba) uses a static permittivity of 13 to 31 by axis. Of three sites it is on the one that is lowest at a charge of +1, by 0.71 and 1.52 eV in PBEsol. Its other charges were started only there, and on another site its levels may differ. Of the 22 sites that O has, only three were calculated.", "VASP then ran DD-RSH-CAM on two of the defect's structures and on the perfect cell, with the atoms held. Those are the states that were stable in r²SCAN or might become so, and the hybrid hasn't tested any other charge. The valence-band top is the perfect cell's highest level, moved by r²SCAN's step from its k-point to the true top, and the gap of 3.7 eV is DD-RSH-CAM's by our DFT code. DD-RSH-CAM's share of exact exchange falls from 100% at short range to 21% at long range, which is the inverse of the crystal's electronic permittivity, and is half way between at 0.4 Å. Where a band edge is made of d levels whose shell isn't full, DD-RSH-CAM's gap can be far too wide: by 1 to 3 eV in the monoxides from MnO to NiO (Liu et al., 2020, J. Phys.: Condens. Matter 32, 015502). In our tests it is 0.7 eV too wide in TiO₂, whose shell is empty, and in LiCoO₂, whose cobalt has no moment, it is 6.5 eV where HSE06 gives 4.2.", "The study in r²SCAN has these doubts. An electron traps itself beside it by 0.22 eV, and in the perfect crystal by perhaps 0.18 eV, so the defect hardly binds it, and the energy and levels at a charge of 0 aren't counted. The hybrid ran only on its structures, so a level beside a charge of 0 isn't settled here either.", "As the Fermi level rises through the gap, the defect's charge seems to go from +1 to 0. (+1/0) isn't settled, and came out 1.66 eV above the valence-band top and 2.02 eV below the conduction-band bottom. No negative state was found to be stable in the gap (but no starting structure put a second electron into the first one's distortion).", "Counting from the valence-band top, the study from r²SCAN's energies, in HSE06's gap of 2.4 eV, has (+1/0) at 2.19 eV. That puts (+1/0) 0.22 eV below HSE06's conduction-band bottom. That study's energy at a charge of 0 isn't plain r²SCAN's, whose self-interaction tends to spread a carrier. The trapped electron's energy is taken from its orbital, as calculated in the same structure without that carrier. Not all of that study's levels are settled.", "At a charge of +1, it has 1 V at 2.15 Å, where O had 1 V at 1.60 Å, and lies 0.6 Å off the site. At a charge of 0, with one unpaired electron and 76% of the atoms' spin on one V, it has 1 V at 2.18 Å and 1 Ba at 3.11 Å, where O had 1 V at 1.60 Å and 1 Ba at 2.78 Å, and lies 0.6 Å off the site.", "At a charge of 0, DD-RSH-CAM leaves a force of 2.0 eV/Å, net of any in the perfect cell, on an atom, so that state might gain up to some tenths of an eV by relaxing.", "At a charge of −1 the extra electrons spread widely from each of the search's usual starting structures that settled in PBEsol, whose conduction band lies too low. So three distorted starting structures were relaxed again at a k-point where that band lies 0.27 eV higher. None gave a settled structure with those electrons localised in the gap. A DX centre isn't ruled out."]}, "run_times": {"this_property": ["Our DFT code, r²SCAN DFPT permittivity and Born charges with their ground state (60 atoms, 32 k-points, further k-points of its own for the field's response): 10 min on 16 vCPUs (Intel Xeon).", "Our DFT code, RPA@r²SCAN dielectric matrix at one q-point with its ground state (60 atoms, 2 k-points, 3,324 empty bands, 100 eV screening cutoff): 11 min on 16 vCPUs (Intel Xeon).", "Our DFT code, DD-RSH-CAM single point (60 atoms, 12 k-points): 11 min on 32 vCPUs (Intel Xeon).", "Our DFT code, r²SCAN single point (60 atoms, 18 k-points): 47 s on 4 vCPUs (Intel Xeon 6975P-C).", "Our DFT code, HSE06 single point (60 atoms, 12 k-points): 5.7 min on 32 vCPUs (Intel Xeon).", "Our DFT code, r²SCAN single point with band energies (60 atoms, 24 k-points, bands at 4 k-points): 18 s on 16 vCPUs (AMD EPYC).", "Our DFT code, r²SCAN DFPT Γ-point phonons, permittivity and Born charges with their ground state (60 atoms, 32 k-points, further k-points of its own for the field's response): 32 min on 16 vCPUs (AMD EPYC).", "pydefect, finite-size charge corrections, 14 runs: 2 to 5 s each on 4 vCPUs, summing to 39 s.", "Its runs, timed or not, include those on the perfect crystal, and the semilocal search for the defect's structures."]}}